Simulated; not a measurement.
{"property": "core-level binding energies and their shifts (XPS)", "surface": "amorphous InGaZnO₄ with 6.9 OH per nm²", "species": "XeF2 (xenon difluoride), adsorbed whole. No atom of it is within bonding distance of the surface. It accepts 2 hydrogen bonds.", "structure_from": "r²SCAN+rVV10 in our DFT code relaxed it, after a search with a learned potential. It's the lowest structure found in which the adsorbate stays whole, but the search also met a lower product of a reaction. In that functional it lies at -0.74 eV from the clean slab and the free adsorbate.", "series": ["Core levels after adsorption of fluorinating gases on amorphous InGaZnO₄ with 6.9 OH per nm², changing the gas", "Core levels after adsorption of XeF2 on hydroxylated amorphous oxides, changing the oxide"], "slab": "The slab was cut from a glass that the learned potential PET-MAD-S 1.6 quenched from the melt, and that r²SCAN+rVV10 relaxed to zero stress. Its lower part is held, and carries three split water molecules. That potential placed the water, and annealed the slab, and r²SCAN+rVV10 then chose among several forms. Here its cell has 55 O, 12 Zn, 12 In, 12 Ga, 14 H, Xe and 2 F in all, on 1.16 nm², which makes 0.86 of the added species per nm². This is one patch of 1.2 nm² of one glass, whose sites differ from each other and from other patches'. The clean face is metastable, as a rearranged form of a slab of 105 atoms lies about 0.4 eV lower in r²SCAN+rVV10.", "definition": "A binding energy is the energy that takes one electron out of that atom's core shell, with the other electrons relaxed and the nuclei held, as in the main line of an X-ray photoelectron spectrum (XPS). It counts from the clean face's vacuum level, with the substrate's own lines held where they are on the clean face, as spectra are aligned in practice. A measured spectrum counts from the sample's Fermi level, and so lies several eV lower, so it's the distances between the lines here, the substrate's included, that compare with one. A shift is this line less the other, so that a positive one is a higher binding energy. Its initial-state part is the change in the depth of the shell's Kohn–Sham level without a hole, and its final-state part is the rest, which is negative where the hole is better screened. Satellites, multiplets and vibrations are left out.", "method": "Plane-wave PAW DFT in VASP 6.6.1, in r²SCAN, HSE06 and PBEsol, all on that one structure, with a cutoff of 450 eV, real-space projectors, Gaussian smearing of 0.05 eV, the Γ point, and the Coulomb kernel cut off across the vacuum. The PAW files are O, Zn, In_d, Ga_d, H, Xe_GW and F. Each energy is the difference of two self-consistent total energies, with and without the hole (ΔSCF). The hole is spherical and has no spin, and the rest of the core is frozen. The runs have no spin. The electron leaves the slab. Our own classical correction turns the thin slab, with a hole in every cell, into a thick solid with one hole. It treats the hole as a charge in a layered dielectric (after Komsa and Pasquarello, Phys. Rev. Lett. 110, 095505, 2013), whose permittivity is the slab's own answer to a field in r²SCAN. With a hole the bands' fillings are held, with few or no empty bands, so VASP's warnings of too few bands and of their order are expected. The energy is minimised until a step gains under 3 meV, or for at most 16 steps (twice, if those still gain over 30), in PBEsol from the ground state's orbitals, and then in each other functional from the last one's. That aims at the state which grows out of the ground state, though where the hole pulls an empty level down, electrons can drift into it. Charges are Bader's, from critic2, and count the hole's own. They're only a rough guide to a shift, since a hole makes its atom's basin swell, and the border between two atoms of one element moves easily. So a species' gain of Bader electrons overstates what the hole draws from the slab, most of all where its atom is bonded to the surface. A bond here is a distance within about 0.4 Å of the sum of two covalent radii.", "scale": "The calculation gives only differences, so each functional is made to match one measured line of each element, which no shift depends on: Xe 3d5/2 at 676.7 eV in Xe gas (as given by Schippers et al., 2014); F 1s at 694.31 eV in HF gas (as given by Beach, 1985); Ga 2p3/2 at 1116.4 eV from the Fermi level in gallium (as given by the X-Ray Data Booklet), with HSE06 made to match r²SCAN on GaMe3 gas instead; In 3d5/2 at 443.9 eV from the Fermi level in indium (as given by the X-Ray Data Booklet), with HSE06 made to match r²SCAN on InMe3 gas instead; O 1s at 539.9 eV in H2O gas (as given by Ozaki et al., 2016); Zn 2p3/2 at 1021.8 eV from the Fermi level in zinc (as given by the X-Ray Data Booklet), with HSE06 made to match r²SCAN on ZnMe2 gas instead. ", "known_errors": "Our lab check was on OH, water and small molecules on oxides, half of them on TiO₂. r²SCAN missed 14 measured shifts between two lines of one element in one sample by 0.30 eV on average, or 11% of their mean size (HSE06 by 0.31 eV and PBEsol by 0.29 eV), and by 1.1 at most, and had the right sign in 14 of the 14 of 0.2 eV or more. It missed 4 distances between lines of unlike elements by 0.34 eV on average, or 0.16% (HSE06 by 0.26 eV and PBEsol by 0.53 eV), and by 0.5 at most. That met our own marks. It had no case like this one, with such a species on this sort of substrate, so these values' errors may be larger. The scale of Ga, In and Zn is set in a metallic crystal, and carries over to other materials less well. On such scales r²SCAN's binding energies of gases were off from measurements by -0.1 to +0.1 eV for Sn, -1.2 to -0.3 eV for Ti, -1.1 to -0.3 eV for Cr, +0.3 to +0.4 eV for Fe and +0.2 to +0.9 eV for Co (at most 0.3%), and no other element was tested. A distance between such a line and another element's has that error too, and shifts between like compounds should be surer. On the molecules by which we chose the PAW files, r²SCAN's shifts differed on average from those of all-electron PySCF, whose whole core relaxes, by 0.04 eV for Xe (1%; 2 molecules; 0.05 eV in the final-state part alone), 0.03 eV for F (3%; 8 molecules; 0.01 eV in the final-state part alone), 0.04 eV for Ga (2%; 4 molecules; 0.29 eV in the final-state part alone), 0.04 eV for In (2%; 3 molecules; 0.08 eV in the final-state part alone), 0.03 eV for O (2%; 8 molecules; 0.05 eV in the final-state part alone) and 0.14 eV for Zn (6%; 3 molecules; 0.29 eV in the final-state part alone). In tests on a few insulators and semiconductors, a line moved by 0.03 eV on average and 0.16 at most with the holes twice as far apart, at the same coverage (21 holes, in PBEsol); by 0.03 eV on average and 0.10 at most with a thicker slab (9 holes, in PBEsol); by 0.01 eV on average and 0.08 at most with a finer k-mesh (15 holes, in PBEsol); by 0.03 eV on average and 0.13 at most with a cutoff of 600 eV and exact projectors (9 holes, in r²SCAN). Between our thin slabs of one compound, the distance of the substrate's own lines from each other varies by up to about 0.4 eV (0.7 in SrTiO₃). No shift of a surface species from a free molecule was checked against measurements, and such a one also has the error of the face's vacuum level. The lines are for this coverage, and include the field of the species in the other cells. In three PBEsol tests outside metals, a quarter of the coverage moved a line by 0.14 to 0.37 eV, or 14 to 27% of the species' change to the vacuum level. A line also depends on its structure: bonds 0.02 Å shorter moved one molecule's Hf 4f by 0.22 eV.", "substrate": {"about": "Its own lines are of a hole on one atom near the clean slab's middle, which is only 5 Å under its outermost atoms, moved by their initial-state shifts to the mean of that element's atoms there.", "binding_energy_eV": {"In 3d5/2": {"r²SCAN": 448.97, "HSE06": 449.05, "PBEsol": 448.82}, "Ga 2p3/2": {"r²SCAN": 1121.72, "HSE06": 1121.84, "PBEsol": 1121.49}, "Zn 2p3/2": {"r²SCAN": 1025.85, "HSE06": 1025.97, "PBEsol": 1025.75}, "O 1s": {"r²SCAN": 534.55, "HSE06": 534.54, "PBEsol": 534.64}}, "standard_deviation_of_those_atoms'_levels_in_r²SCAN_eV": {"In": 0.35, "Ga": 0.36, "Zn": 0.21, "O": 0.43}, "electronic_permittivity_in_the_slab's_middle_in_r²SCAN": 4.0, "change_of_the_vacuum_level_from_the_clean_face's_in_r²SCAN_eV": 0.0}, "lines": [{"line": "Xe 3d5/2", "atom": "Xe1", "which_is": "Xe in XeF2 (which has no bond to the surface), bonded to 2 F", "atoms_like_it_with_itself": 1, "bond_lengths_ang": {"F": [2.0, 2.03]}, "height_over_the_clean_face's_outermost_heavy_atom_ang": 0.7, "binding_energy_eV": {"r²SCAN": null, "HSE06": null, "PBEsol": null}}, {"line": "F 1s", "atom": "F2", "which_is": "F in XeF2 (which has no bond to the surface), bonded to Xe", "atoms_like_it_with_itself": 2, "bond_lengths_ang": {"Xe": [2.0]}, "hydrogen_bonds": ["accepted from O, 2.07 Å from the H"], "height_over_the_clean_face's_outermost_heavy_atom_ang": 1.1, "rerun": "So r²SCAN and HSE06 were run again from r²SCAN's own ground state, which stops sooner, with less of that transfer, and those are the values here. Where a transfer is real, the first value may be the better one. PBEsol's correction for the images takes the new dipole too. At first r²SCAN gave 689.51 eV.", "doubt": "Its energy was slow to settle, probably as electrons drifted into a level that the hole pulls down. So every functional's value may include some or all of that transfer, and a measured line may be split, or lie higher. The hole draws much of an electron from the slab, although its species has no bond to the surface. That state may be weak in a spectrum, whose main line would then lie higher.", "binding_energy_eV": {"r²SCAN": 690.03, "HSE06": 690.03, "PBEsol": 689.91}, "shifts": [{"from": "free XeF2's F bonded to Xe", "eV": {"r²SCAN": -1.32, "HSE06": -1.19, "PBEsol": -1.56}, "initial-state_part_in_r²SCAN_eV": 0.53, "final-state_part_in_r²SCAN_eV": -1.85}], "in_r²SCAN": {"bader_charge_without_and_with_the_hole_e": [-0.6, 0.01], "species'_gain_of_bader_electrons_with_the_hole": 0.48, "correction_for_the_hole's_images_already_included_eV": 2.77}}], "agreement_of_the_functionals": {"shifts_whose_sign_they_agree_on": 1, "shifts_whose_sign_they_disagree_on": 0, "their_mean_span": "0.37 eV, or 28% of the shifts' mean size"}, "structure": {"about": "In Å, with z along the outward normal. The atoms with lines are numbered, and the rest of the species and the slab's nearest atoms follow.", "cell_ang": [[10.829, 0.0, 0.0], [0.318, 10.751, 0.0], [0.0, 0.0, 23.0]], "atoms": ["Xe1 0.00 0.00 0.00", "F2 1.79 0.79 0.41", "F -1.80 -0.85 -0.39", "H -3.24 0.11 -1.24", "H 3.58 1.50 -0.35", "H -2.01 -3.00 -0.92", "O -3.71 0.62 -1.92", "O 4.27 1.65 -1.01", "O -1.96 -3.91 -1.23", "O -0.17 3.17 -0.56", "O -0.78 0.41 -3.20", "O 2.32 -0.43 -2.80", "Ga 1.02 0.85 -3.26", "O 1.74 2.43 -2.72", "Ga -2.66 0.70 -3.46"]}, "run_times": ["the ground state of a slab in VASP, in PBEsol and then r²SCAN and then HSE06, with its answer to a field (108 atoms): 1,225 s on 16 vCPUs (AMD EPYC).", "a core hole of a slab in VASP, in PBEsol and then r²SCAN and then HSE06, 2 runs (108 atoms): 1,605 to 1,863 s each on 16 vCPUs (AMD EPYC, Intel Xeon).", "a core hole of a slab in VASP, in r²SCAN and then HSE06 (108 atoms): 13,002 s on 16 vCPUs (Intel Xeon)."]}